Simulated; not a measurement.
{"formula": "BP", "space_group": "F-43m", "property": "the electronic and static permittivities, Born charges and optical vibrations at Γ", "method": {"name": "the dielectric response, starting from the crystal as relaxed in BLYP", "program": "our DFT code", "run_in": "BLYP", "as_run": ["Our DFT code calculated the response to a field and the vibrations at Γ by perturbation theory in BLYP, for the relaxed crystal. The k-mesh may be coarse for the vibrations. It wasn't refined further, since a small error in their forces would change the static permittivity by under 4%."], "by_quantity": ["birefringence: BLYP, of the electrons alone, at long wavelengths; in size", "refractive index: BLYP, of the electrons alone, at long wavelengths"], "in_general": "Perturbation theory gives the electronic permittivity and, except in most magnets, the Born charges. Where it can't take the ground state's functional, another stands in. Harmonic vibrations give the ions' part. Against measurements, r²SCAN's electronic permittivity was typically 5% off (HSE06's 2%), at worst 31% high or 66% low, and the top frequency 3%. Across 120 crystals, r²SCAN's static permittivity was typically 4% off below 20, and 21% above. Our DFT code gives the electrons' response and force constants. A repeat uses VASP. Our own scripts take slopes where runs give only forces or Berry phases, impose symmetry and sum rules, find the modes, and apply Gonze and Lee's formulas."}, "notes": ["Our DFT code calculated the response to a field and the vibrations at Γ by perturbation theory in BLYP, for the relaxed crystal. The k-mesh may be coarse for the vibrations. It wasn't refined further, since a small error in their forces would change the static permittivity by under 4%."], "structure": {"cell": {"a": 4.596}, "sites": [["B", "4a", 0, 0, 0], ["P", "4c", 0.25, 0.25, 0.25]], "relaxed_in": "BLYP", "starting_structure": "a measured one from the Crystallography Open Database"}, "values": {"electronic_permittivity": 8.81, "static_permittivity": 8.9, "refractive_index": 2.968, "birefringence": 0, "lowest_optical_vibration_at_Γ_in_cm⁻¹": 775, "highest_vibration_at_Γ_without_the_longitudinal_shift_in_cm⁻¹": 775, "highest_vibration_at_Γ_with_the_longitudinal_shift_in_cm⁻¹": 778}, "notes_on_the_results": {"notes": ["Electronic permittivity ε∞, with the ions held: 8.81. Well below the gap and above the vibrations, the mean gives a refractive index of 2.968.", "Born charges in e, as means over directions: B −0.35, P +0.35.", "Static permittivity, with the ions free and the cell held: 8.86. The ions' part comes from the vibration at 775 cm⁻¹, whose kinetic energy is 74% B and 26% P.", "Optical vibrations at Γ, without the longitudinal shift, in cm⁻¹: 775* (×3). Those marked * are infrared-active. With the field that a long polar wave brings, the highest frequency in any direction is 778 cm⁻¹."]}, "run_times": {"this_calculation": ["Our DFT code, BLYP DFPT Γ-point phonons, permittivity and Born charges with their ground state (2 atoms, 7×7×7 k-mesh, 8×8×8 k-mesh for the field's response in a reduced basis): 5 s on 4 vCPUs (Intel Xeon)."]}}